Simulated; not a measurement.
{"formula": "La6Co13Sb", "space_group": "I4/mcm", "property": "Mössbauer parameters", "of": {"nucleus": "121Sb"}, "method": {"name": "r²SCAN", "program": "dft", "known_error": "In our tests its isomer shifts missed 16 measured ones by 0.5 mm/s on average, and its quadrupole couplings missed 83 measured ones of various elements, three of them Sb's, by 10% in the median."}, "notes": ["The parameters are for atoms at rest. Velocities are for the γ ray of 37.13 keV. The coupling is eQVzz, for the ground level's tabulated quadrupole moment Q of −543 mb (Stone, IAEA, INDC(NDS)-0833, 2021).", "The hyperfine field rests on the calculated magnetic order, leaves out its orbital and dipolar parts, and isn't given as a value. At Sb in Pd₂MnSb it was 15% too large (Phys. Rev. C 13, OSTI 7362589).", "The isomer shift is against InSb, from the density at the nucleus by a straight line that is fitted to the measured shifts of 16 sites. In our tests that line put InSb itself at +0.47 mm/s, and not at zero. How well it ranks similar crystals hasn't been tested.", "Spin–orbit coupling is left out, which can move the gradients at and beside Sb. In our tests it moved some heavy elements' by next to nothing, and Bi's in Bi₂Se₃ by over half.", "The gradients are those of the magnetic state, whose order, uneven filling of the orbitals or slight distortion can give a site a gradient or an asymmetry that the structure's symmetry forbids.", "The remaining notes are on the crystal's structure and ground state.", "r²SCAN puts the magnetic metals Cr, Fe and Co too low in energy beside many of their compounds, so one that has been made can seem unstable, most of all where that element is among its competing phases.", "r²SCAN can give a metal moments that are too large, or that the real one lacks, and can choose the wrong order."], "caution": "Some of these results are doubtful; see the notes after them.", "structure": {"cell": {"a": 7.975, "c": 23.832}, "sites": [["La", "8f", 0, 0, 0.1024], ["La", "16l", 0.1554, 0.6554, 0.1825], ["Co", "4d", 0, 0.5, 0], ["Co", "16k", 0.0635, 0.2103, 0], ["Co", "16l", 0.1128, 0.6128, 0.4139], ["Co", "16l", 0.1789, 0.6789, 0.0546], ["Sb", "4a", 0, 0, 0.25]], "relaxed_in": "r²SCAN", "starting_structure": "a calculated one from the Materials Project"}, "values": {"sites": {"Sb": {"isomer_shift_mm_per_s": 1.47, "quadrupole_coupling_mm_per_s": 0.12, "Vzz_1e21_V_per_m2": -0.28, "asymmetry": 0, "Vzz_axis": "along c (towards a neighbouring La)", "contact_hyperfine_field_T": null}}}, "ground_state": {"method": "r²SCAN", "program": "dft", "energy_above_hull_meV_per_atom": 16, "magnetic_order": "ferromagnetic"}, "notes_on_the_results": {"notes": ["At Sb, a coarser mesh of k-points changes the quadrupole coupling by 0.01 mm/s.", "At Sb the calculation gives a contact hyperfine field of −11.7 T, counted as positive along the crystal's net spin moment.", "By Löwdin's projections, Sb's valence shell holds 1.52 s and 3.85 p electrons, of which the p orbital along the axis of Vzz holds 1.28 electrons, and the two across it 1.28 each on average. These counts move charge from anions to cations, so they compare only between sites with like neighbours, and to about 0.03 electron. In our tests an imbalance of under 0.2 electron followed the gradient poorly. In a few test crystals an s electron was worth about −19 mm/s of shift, and a p electron +1."]}, "run_times": {"this_property": ["r²SCAN single point with electric field gradients, 2 runs (40 atoms, spin-polarised): 3.0 min (72 k-points) and 3.8 min (147 k-points) on 16 vCPUs (AMD EPYC).", "r²SCAN single point (40 atoms, 200 k-points, spin-polarised): 7.6 min on 16 vCPUs (AMD EPYC).", "Together these used 3.8 vCPU-hours."]}}